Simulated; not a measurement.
{"formula": "ThSn2", "space_group": "Cmcm", "property": "plasma frequency and Fermi velocity", "method": {"name": "r²SCAN", "program": "The DFT code and BoltzTraP2 26.3.1", "known_error": "In our tests on 28 metals, its plasma frequencies missed the measured ones by 13% in the median and were mostly too high, most of all in the magnets Fe and FeSn, at 1.7 and 2.6 times the measured."}, "notes": ["BoltzTraP2 interpolated the bands from 10256 irreducible k-points. The sums over the Fermi surface are at 300 K, without spin–orbit coupling. The plasma frequency is Drude's, unscreened. All electrons are taken to have one mean free path λ, which isn't calculated. Correlations that make electrons heavier are left out."], "structure": {"cell": {"a": 4.492, "b": 17.429, "c": 4.384}, "sites": [["Th", "4c", 0, 0.105, 0.25], ["Sn", "4c", 0, 0.4419, 0.25], ["Sn", "4c", 0, 0.7497, 0.25]], "relaxed_in": "r²SCAN", "starting_structure": "a measured one from the Crystallography Open Database"}, "values": {"plasma_frequency_eV": 3.02, "rms_fermi_velocity_1e5_m_per_s": 5.26, "resistivity_times_mean_free_path_1e-16_ohm_m2": 31.4, "lowest_plasma_frequency_eV": 2.16, "highest_plasma_frequency_eV": 3.36, "resistivity_times_mean_free_path_along_best_axis_1e-16_ohm_m2": 26.5, "resistivity_times_mean_free_path_along_worst_axis_1e-16_ohm_m2": 49.3}, "ground_state": {"method": "r²SCAN", "program": "dft", "energy_above_hull_meV_per_atom": 0, "magnetic_order": "none"}, "notes_on_the_results": {"notes": ["The plasma frequency is 3.36 eV along c, 3.36 along a and 2.16 along b, with a root mean square of 3.02. On their own k-mesh, these sums have 0.36 states per eV and atom at the Fermi level.", "The resistivity times λ is 26.5 × 10⁻¹⁶ Ω m² along c, 26.7 along a and 49.3 along b, with a harmonic mean of 31.4."]}, "run_times": {"this_property": ["r²SCAN single point with band energies (6 atoms, 280 k-points, bands at 88 k-points): 32 s on 4 vCPUs (AMD EPYC).", "r²SCAN single point with band energies, 14 runs (6 atoms, 280 k-points): from 9 s (bands at 216 k-points) to 40 s (bands at 2,564 k-points) on 16 vCPUs (AMD EPYC), summing to 5.0 min.", "BoltzTraP2, band interpolation and Boltzmann transport, 4 runs (6 atoms, 4 bands): from 3 s (88 irreducible k-points) to 10 s (1,368 irreducible k-points) on 4 vCPUs (AMD EPYC), summing to 24 s.", "BoltzTraP2, band interpolation and Boltzmann transport, 2 runs (6 atoms, 4 bands): 40 s (3,715 irreducible k-points) and 6.9 min (10,256 irreducible k-points) on 32 vCPUs (AMD EPYC).", "Together these used 5.4 vCPU-hours."]}}